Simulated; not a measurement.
{"formula": "Sr2CaRhO6", "space_group": "P2_1/c", "property": "electric field gradients and quadrupole couplings", "method": {"name": "r²SCAN", "program": "dft", "known_error": "In our tests on 74 crystals, none a known magnet or with a U, 83 quadrupole couplings lay typically 10% from the measured ones, but small ones can be far off, and in four salts with nearly degenerate d orbitals Fe's Mössbauer splittings were mostly 1.6 to 3 times too large."}, "notes": ["The gradients are for atoms at rest. Vzz is the tensor's principal value of largest size. A coupling is the size of eQVzz/h, for the isotope's tabulated quadrupole moment Q (Stone, IAEA, INDC(NDS)-0833, 2021). A site's number counts its element's sites in the structure's order.", "The gradients are those of the magnetic state, whose order, uneven filling of the orbitals or slight distortion can give a site a gradient or an asymmetry that the structure's symmetry forbids. Where it makes a site's atoms differ, the largest is given. An NQR line leaves out the hyperfine field of that order, which would split it.", "The remaining notes are on the crystal's structure and ground state.", "r²SCAN can choose the wrong magnetic order, or give one to a crystal that really has none."], "caution": "Some of these results are doubtful; see the notes after them.", "values": {"sites": {"Sr": {"Vzz_1e21_V_per_m2": -4.16, "asymmetry": 0.29, "isotope": "87Sr", "quadrupole_coupling_size_MHz": 30.7, "highest_NQR_line_MHz": 5.08}, "Ca": {"Vzz_1e21_V_per_m2": -0.36, "asymmetry": 0.63, "isotope": "43Ca", "quadrupole_coupling_size_MHz": 0.358, "highest_NQR_line_MHz": 0.073}, "Rh": {"Vzz_1e21_V_per_m2": 0.82, "asymmetry": 0.86}, "O1": {"Vzz_1e21_V_per_m2": 7.34, "asymmetry": 0.09, "Vzz_axis": "towards a neighbouring Rh", "isotope": "17O", "quadrupole_coupling_size_MHz": 4.54, "highest_NQR_line_MHz": 1.36}, "O2": {"Vzz_1e21_V_per_m2": 7.16, "asymmetry": 0.15, "Vzz_axis": "towards a neighbouring Rh", "isotope": "17O", "quadrupole_coupling_size_MHz": 4.43, "highest_NQR_line_MHz": 1.32}, "O3": {"Vzz_1e21_V_per_m2": 7.68, "asymmetry": 0.18, "Vzz_axis": "towards a neighbouring Rh", "isotope": "17O", "quadrupole_coupling_size_MHz": 4.76, "highest_NQR_line_MHz": 1.42}}}, "structure": {"cell": {"a": 5.735, "b": 5.843, "c": 9.931, "beta": 124.85}, "sites": [["Sr", "4e", 0.26, 0.045, 0.75], ["Ca", "2a", 0, 0, 0], ["Rh", "2d", 0.5, 0, 0.5], ["O", "4e", 0.1938, 0.0223, 0.2718], ["O", "4e", 0.2701, 0.6895, 0.0391], ["O", "4e", 0.3582, 0.2306, 0.0441]], "relaxed_in": "r²SCAN", "starting_structure": "a calculated one from the Alexandria database"}, "ground_state": {"method": "r²SCAN", "program": "dft", "energy_above_hull_meV_per_atom": 0, "magnetic_order": "antiferromagnetic"}, "notes_on_the_results": {"notes": ["By Löwdin's projections, O1's p orbital along the axis of Vzz holds 1.52 electrons, and the two across it 1.69 each on average; O2's p orbital along the axis of Vzz holds 1.52 electrons, and the two across it 1.69 each on average; O3's p orbital along the axis of Vzz holds 1.51 electrons, and the two across it 1.69 each on average. These counts move charge from anions to cations, so they compare only between sites with like neighbours, and to about 0.03 electron. In our tests an imbalance of under 0.2 electron followed the gradient poorly.", "Where the asymmetry is near 1, Vzz's sign and axis say little.", "The remaining notes are on the crystal's structure and ground state.", "Without a U, the gap in r²SCAN of a compound with moments on an open d shell can be several times too narrow.", "The ground state leaves out spin–orbit coupling, which is strong on Rh, and can change or remove the moments, and with them the order and any gap."]}, "run_times": {"this_property": ["r²SCAN single point with electric field gradients (20 atoms, 150 k-points, spin-polarised): 48 s on 16 vCPUs (AMD EPYC).", "r²SCAN single point (20 atoms, 150 k-points, spin-polarised): 51 s on 16 vCPUs (AMD EPYC).", "Together these used 26 vCPU-minutes."]}}